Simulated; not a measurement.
{"formula": "TlPt2S3", "space_group": "P-3m1", "property": "Seebeck coefficient against doping and temperature", "of": {"carriers": "electrons"}, "method": {"name": "Boltzmann equation at a constant relaxation time, on HSE06's bands with spin–orbit coupling, as our own script fitted them to its levels and r²SCAN's", "program": "The DFT code and BoltzTraP2 26.3.1", "known_error": "In our only tests with gaps over 1 eV in r²SCAN, on three oxides and TiCoSb, whose gaps reach 2.2 eV, it fell short of all 14 measured coefficients, typically by a third."}, "notes": ["BoltzTraP2 interpolated the bands from 335 k-points that symmetry leaves distinct, and misses further points near the edges by about 2 meV.", "Each mass is that of one parabolic band with as many electrons and the same conductivity or Seebeck coefficient.", "The values without an axis are for grains of all orientations side by side.", "While one sign of carrier conducts, the coefficient depends on how the relaxation time changes with energy, and not on its length. The second set of values has scattering in proportion to the density of states, which in doped crystals missed measurements by more, nearly always falling short, and sometimes had the wrong sign.", "The highest power factor is sought among the dopings of 10¹⁷ to 10²¹ per cm³ that give the coefficient the carriers' own sign, and leave the Fermi level within 0.5 eV of the gap.", "Doping only moves the Fermi level in the static crystal's bands, which is crude at 10²¹ per cm³. Phonon drag and polarons are left out, and whether the crystal can be so doped or so heated isn't calculated."], "caution": "The crystal's structure or ground state is in some doubt; see the notes after the results.", "structure": {"cell": {"a": 7.136, "c": 6.079}, "sites": [["Tl", "2d", "1/3", "2/3", 0.3736], ["Pt", "1a", 0, 0, 0], ["Pt", "3e", 0.5, 0, 0], ["S", "6i", 0.1698, 0.8302, 0.8075]], "relaxed_in": "r²SCAN", "starting_structure": "a calculated one from the Materials Project"}, "values": {"net_doping_per_cm3": [1e+18, 1e+19, 1e+20, 1e+21], "seebeck_coefficient_microvolt_per_K": {"300 K": [-592, -395, -205, -62], "600 K": [-679, -480, -285, -106], "900 K": [-719, -522, -325, -134]}, "seebeck_coefficient_with_scattering_by_density_of_states_microvolt_per_K": {"300 K": [-534, -338, -153, -28], "600 K": [-625, -427, -233, -70], "900 K": [-676, -479, -283, -105]}, "seebeck_coefficient_by_axis_microvolt_per_K": {"a": {"300 K": [-594, -396, -206, -64], "600 K": [-681, -483, -287, -109], "900 K": [-723, -526, -328, -138]}, "c": {"300 K": [-591, -394, -204, -59], "600 K": [-676, -478, -282, -102], "900 K": [-715, -518, -320, -128]}}, "conductivity_over_relaxation_time_1e18_per_ohm_m_s": {"300 K": [0.068, 0.68, 6.6, 50], "600 K": [0.056, 0.56, 5.4, 44], "900 K": [0.046, 0.46, 4.5, 38]}, "conductivity_over_relaxation_time_by_axis_1e18_per_ohm_m_s": {"a": {"300 K": [0.055, 0.55, 5.4, 42], "600 K": [0.046, 0.46, 4.5, 37], "900 K": [0.039, 0.39, 3.8, 33]}, "c": {"300 K": [0.093, 0.92, 8.9, 68], "600 K": [0.075, 0.75, 7.3, 58], "900 K": [0.061, 0.61, 6.0, 50]}}, "undoped_seebeck_coefficient_microvolt_per_K": {"900 K": -228}, "undoped_seebeck_coefficient_with_scattering_by_density_of_states_microvolt_per_K": {"900 K": -180}, "undoped_seebeck_coefficient_by_axis_microvolt_per_K": {"a": {"900 K": -297}, "c": {"900 K": -150}}, "undoped_conductivity_over_relaxation_time_1e18_per_ohm_m_s": {"900 K": 0.0023}, "undoped_conductivity_over_relaxation_time_by_axis_1e18_per_ohm_m_s": {"a": {"900 K": 0.0018}, "c": {"900 K": 0.0032}}, "undoped_carriers_of_each_sign_per_cm3": {"900 K": 3e+16}, "fermi_level_above_the_conduction_band_bottom_eV": {"300 K": [-0.11, -0.05, 0.01, 0.14], "600 K": [-0.29, -0.17, -0.04, 0.12], "900 K": [-0.49, -0.31, -0.12, 0.09]}, "conductivity_mass_in_electron_masses": {"300 K": [0.41, 0.42, 0.43, 0.56], "600 K": [0.5, 0.51, 0.52, 0.63], "900 K": [0.61, 0.61, 0.62, 0.73]}, "seebeck_mass_in_electron_masses": {"300 K": [2.2, 2.2, 2.2, 2.1], "600 K": [2.1, 2.1, 2.1, 1.9], "900 K": [1.9, 1.9, 1.9, 1.7]}, "highest_power_factor_over_relaxation_time_1e10_W_per_m_K2_s": {"300 K": 30, "600 K": 61, "900 K": 76}, "doping_at_that_power_factor_per_cm3": {"300 K": 2e+20, "600 K": 4e+20, "900 K": 6e+20}, "seebeck_coefficient_at_that_power_factor_microvolt_per_K": {"300 K": -146, "600 K": -170, "900 K": -180}, "gap_of_these_bands_eV": 1.51}, "ground_state": {"method": "r²SCAN", "program": "dft", "energy_above_hull_meV_per_atom": 0, "magnetic_order": "none"}, "notes_on_the_results": {"notes": ["The bands are r²SCAN's, corrected by a fit to HSE06's own levels at 36 k-points. Near the edges the fit misses a point that is left out of it by about 6 meV, on average.", "The bands have a gap of 1.51 eV, against a gap of 1.06 eV in r²SCAN with spin–orbit coupling.", "Within 0.3 eV of their bottom, the conduction bands have minima at a point near k = (0.37, 0, 0.43) (6 valleys) and at a point near k = (0, 0.43, 0.07) (6 valleys). Here k is in the reciprocal axes of the conventional cell. Valleys with a barrier of under 15 meV between them count as one.", "The undoped values hang on the gap, and the coefficient above all on the assumption that electrons and holes have the same relaxation time. At 900 K they hold only for a perfect crystal, since a real one's defects can outnumber so few carriers. At 300 and 600 K the gap is too wide for the sums to give them.", "The remaining notes are on the crystal's structure and ground state.", "Without spin–orbit coupling, a narrow gap in r²SCAN of a compound of Sb, Te, Hg or Tl can be too wide as well as too narrow."]}, "run_times": {"this_property": ["r²SCAN+SOC single point with band energies, 8 runs (12 atoms, 48 k-points): from 11 s (bands at 6 k-points) to 36 s (bands at 80 k-points) on 16 vCPUs (Intel Xeon), summing to 3.0 min.", "Gaussian-process model of a hybrid's correction to the bands, 3 runs: 1 s each on 4 vCPUs (AMD EPYC), summing to 3 s.", "HSE06+SOC single point with band energies, 2 runs (12 atoms, 18 k-points, light settings): 3.8 min (bands at 12 k-points) and 8.6 min (bands at 18 k-points) on 16 vCPUs (Intel Xeon).", "BoltzTraP2, band interpolation and Boltzmann transport (12 atoms, 11 bands, 335 irreducible k-points): 4 s on 4 vCPUs (AMD EPYC).", "BoltzTraP2, band interpolation and search for valleys (12 atoms, 11 bands, 335 irreducible k-points): 2 s on 4 vCPUs (AMD EPYC).", "Together these used 4.1 vCPU-hours."]}}